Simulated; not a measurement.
{"formula": "NdPt3", "space_group": "Pm-3m", "property": "optical response and colour of a metal", "method": {"name": "r²SCAN", "program": "our DFT code", "known_error": "In our tests on 21 metals, its reflectance near 633 nm missed the measured one by 4 percentage points in the median, but by 19 to 28 in copper, TiN and AuAl₂, and in an earlier test by 38 in VN."}, "notes": ["The spectrum is that of independent particles, without local fields or spin–orbit coupling. The free electrons' damping isn't calculated, but taken as 0.1 eV. The transitions between bands are smeared by 0.1 eV, and their lifetimes, which would smooth peaks and dips, are left out.", "A reflectance is a flat surface's at normal incidence, and the colour is that of its mirror reflection in daylight. They and ε are means over polarisations. The film is free-standing and has that mean ε, and the sunlight is AM1.5G. The sphere is far smaller than the wavelength, and a value for a range is a mean over photon energy.", "The 4f electrons of Nd are held in the core, so every transition from or to them is missing.", "The lowest plasmon is taken as the first energy at which ε₁ rises through zero with an ε₂ under 2, or under 5 if that zero is sharp. The strongest peak of energy loss can lie far higher. Over 8 eV ε₁ often grazes zero, so the plasmon can be many eV wide, and another zero could have counted. Its energy hasn't been tested against measurement.", "The remaining notes are on the crystal's structure and ground state.", "A real form can lie above another if it is made at high pressure or temperature. DFT can also misrank two forms, as r²SCAN puts rutile above anatase, and hcp Co above bcc.", "Nd is calculated as trivalent, with its 4f electrons held in the core, so their moment and levels are left out. Its PAW file is pslibrary's, regenerated with an added f projector that was set by agreement with VASP.", "The ground state's values with spin–orbit coupling are our DFT code's without it, plus the changes that VASP finds in r²SCAN, since our DFT code can't add it with our PAW files that hold 4f electrons in the core."], "caution": "The crystal's structure or ground state is in some doubt; see the notes after the results.", "structure": {"cell": {"a": 4.175}, "sites": [["Nd", "1a", 0, 0, 0], ["Pt", "3c", 0, 0.5, 0.5]], "relaxed_in": "r²SCAN", "starting_structure": "a measured one from the Crystallography Open Database"}, "values": {"unscreened_plasma_energy_of_free_electrons_eV": 5.11, "lowest_plasmon_eV": 13.02, "interband_onset_eV": null, "reflectance_percent": {"450 nm": 62, "550 nm": 60, "633 nm": 51, "650 nm": 49}, "permittivity_at_633_nm": {"ε1": 24, "ε2": 20}, "interband_ε2": {"0.5 eV": 14, "0.75 eV": 13, "1 eV": 8.4, "1.25 eV": 5.6, "1.5 eV": 11, "2 eV": 22, "3 eV": 18, "5 eV": 13}, "colour_CIELAB": {"L*": 81, "a*": -6, "b*": -3, "C*": 7}, "sunlight_absorbed_by_an_opaque_piece_percent": 46, "daylight_through_a_10_nm_film_percent": 11, "absorption_of_a_small_sphere_in_water_um2_per_um3": {"400 to 700 nm": 8.7, "700 to 1350 nm": 5.8}, "mean_interband_ε2_from_800_to_2500_nm": 9.9}, "ground_state": {"method": "r²SCAN", "program": "our DFT code", "energy_above_hull_meV_per_atom": 77, "magnetic_order_without_4f_moments": "none"}, "notes_on_the_results": {"notes": ["The mean ε₁ first rises through zero at 1.12 eV, but with an ε₂ of 8.2 that is too damped to count as a plasmon. The lowest zero that is sharp, or has little loss, is the plasmon at 13.02 eV.", "Up to 8 eV, the mean ε₂ of the transitions between bands has local peaks of 41 at 2.4 eV and 14 at 4.5 eV. It is already over 1 at 0.3 eV, the lowest energy that is looked at, so no onset is given. A clear window, in which it stays under 1 just above the plasmon, is looked for only where the plasmon lies under 5 eV.", "Between 0.5 and 5 eV, a small sphere of it in water absorbs with its most prominent peak at 1.10 eV, where its cross-section for each volume is 13 μm² per μm³ and ε is −1.0 + 8.7i. By 5 eV that cross-section has risen further, to 40. The sphere's plasmon needs ε₁ near −3.5 and a small ε₂.", "The remaining notes are on the crystal's structure and ground state.", "Its volume ends 9% larger than in the measured structure from which it began, which is beyond the usual error.", "The crystal lies 77 meV per atom above another structure of this formula, one built by analogy with a form of NdNi₃, in space group R-3m."]}, "run_times": {"this_property": ["Our DFT code, r²SCAN single point with independent-particle optics (4 atoms, 864 k-points, 42 empty bands): 1.9 min on 4 vCPUs (AMD EPYC)."]}}